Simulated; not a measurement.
{"title": "Dissociative adsorption, on bare anatase TiO₂(101): AlMe₃ monomer dissociates at its bond to Me", "sort": "dissociative adsorption", "process": "Steps of this sort occur in chemical vapour and atomic layer deposition. These molecules and this surface are one of many combinations that were calculated for comparison, and need not be a working process.", "equation": "AlMe₃ → AlMe₂* + Me*", "notation": "A star marks what is bound to the surface. Me is methyl. AlMe₃ arrives as a monomer. Such compounds can form dimers or chains, and the energies leave out what it takes to part those.", "surface": "bare anatase TiO₂(101)", "molecules": ["AlMe₃, trimethylaluminium (TMA)"], "series": [{"series": "on several surfaces: AlMe₃ monomer dissociates at its bond to Me", "what_changes": "the surface", "here": "bare anatase TiO₂(101)"}, {"series": "on bare anatase TiO₂(101): MMe₃ dissociates at its bond to Me", "what_changes": "the central atom M", "here": "Al (monomer)"}, {"series": "on bare anatase TiO₂(101): AlL₃ dissociates at its bond to L", "what_changes": "the ligand L", "here": "Me (monomer)"}, {"series": "on bare anatase TiO₂(101): a precursor of Al dissociates at its bond to Me", "what_changes": "the rest of the precursor", "here": "AlMe₃ monomer"}, {"series": "on bare anatase TiO₂(101): AlMe₃ monomer loses one Me after another, the first as it arrives from the gas", "what_changes": "the number of ligands already lost", "here": 0}], "method": {"slab": "The slab was cut from the bulk crystal, with 4 corrugated layers, of which the lowest is held. Its back is bare and relaxed. The cell has r²SCAN+rVV10's own lattice constants. For this record DFT relaxed all but the 36 held atoms of the slab's 144 (Ti₄₈O₉₆), in a periodic cell of 11.33 by 10.25 Å at 90° (1.16 nm²) that is 30 Å high. Any DFT that went into making the slab beforehand, as for its lattice constants, was done in our DFT code, another plane-wave PAW code.", "dft": "Plane-wave PAW DFT in VASP 6.6.1, with a cutoff of 500 eV, the Γ point alone, Gaussian smearing of 0.01 eV and a dipole correction. Each gas is one molecule in a box, at the same cutoff. The PAW datasets are VASP's Al, C_GW_new, H_GW, O_GW_new and Ti_sv_GW, whose projectors are applied in real space on slabs. Structures were converged on r²SCAN+rVV10's own forces, to 0.03 eV/Å unless a doubt says otherwise, by our optimiser, in which a learned potential only chooses the next point. Each energy is then a single point from a fresh start, with its total moment held at a whole number. Where a closed shell on a slab had orbitals that polarise easily, or a narrow gap, a start with opposed moments was tried too, and a triplet if that won, if the gap was narrow or, in r²SCAN+rVV10, if one atom had filled and empty levels close together. A molecule with a small gap was tried at other total moments. Other methods began from r²SCAN+rVV10's moments, and on a slab kept an open shell's total. The lowest state is given, and that search can miss a lower one. The values in HSE06-D3(BJ), rev-vdW-DF2 and RPBE are such single points on r²SCAN+rVV10's structures, and not those methods' own minima or saddles. RPBE has no dispersion term, so can put a state that dispersion binds, as it does a large adsorbed molecule, far too high. Short launches in RPBE start each run, seed its spins, and print the charges of r²SCAN+rVV10's orbitals, which they then hold still. Their energies and forces, of which VASP can warn, aren't used.", "search": "Paths were searched with the potential PET-MAD (PET-MAD-S 1.6, learned from r²SCAN without spin), with D3(BJ) added. From 10 choices of reacting atoms it relaxed 221 poses with the bonds half made, tried to climb from 33 of them to saddles, and drove the bonds from 20 other starts, and found 24 paths, repeats included. The choices were of these sorts: with the molecule's Al brought to an O atom bonded to two Ti, and its C to a Ti atom bonded to five O, across the bond between those; with the molecule's Al brought to an O atom bonded to two Ti, and its C to a Ti atom bonded to five O; with the molecule's Al brought to an O atom bonded to three Ti, and its C to a Ti atom bonded to five O, across the bond between those; with the molecule's Al brought to an O atom bonded to three Ti, and its C to a Ti atom bonded to five O. A second learned potential made 160 further searches for saddles and relaxed 200 poses of the adsorbed gas. 5 of the lowest paths were then tried in DFT. The record gives one that runs downhill from the gas if there is one, and otherwise the lowest, preferring those without side reactions. Each saddle has a negative curvature in DFT, and was followed down on both sides. A lower path, or another reaction altogether, may exist. Any barrier between the gas and the path's start wasn't searched for in DFT.", "zero_point_terms": "They are harmonic, from the vibrations of 20 atoms at and around the reacting bonds, with all the others held. Each is for r²SCAN+rVV10's own states, and needn't suit a method whose value is between others. DFT's are from central differences of 0.03 Å, which soften the turning of an X–H, so that a free H₂'s or HF's reads up to about 200i cm⁻¹. "}, "known_errors": ["This sort of step missed our check against measurements. Against 2 measured activation energies of water's and methanol's sticking on Si(001), with zero-point terms added, r²SCAN+rVV10 was off by 0.45 eV on average (123% of their mean size), and too low in each. On the same structures the error was 0.27 eV (74%) in HSE06-D3(BJ), 0.33 eV (92%) in rev-vdW-DF2, 0.15 eV (40%) in RPBE. An apparent activation energy of sticking is only a rough measure of the saddle's energy from the gas. No precursor was checked. These checks, and any counts of repeated searches, are from calculations in our DFT code, another code. On our DFT code's structures for 81 cases, VASP's barriers and energies differed from that code's by a mean 0.016 eV in r²SCAN+rVV10 (1.4% of their mean size), by 0.009 eV or less in HSE06-D3(BJ) and RPBE (under 1%), and by 0.031 eV in rev-vdW-DF2 (3%). In the 38 quickest of 64 cases that were repeated whole, r²SCAN+rVV10's values differed by a median 0.013 eV (1%). But three of those searches ended with another path or site, and had values up to fourfold, or 1.5 eV, apart.", "In 97 random steps of this kind, searched with one potential, a second search with twice the tries found a path more than 0.1 eV lower, or one with no barrier, in 16, where barriers averaged 0.9 eV. Three slower ones hadn't ended, and neither search can find a mechanism that wasn't among its routes.", "In our DFT code, a finer k-mesh moved barriers and reaction energies by under 0.01 eV on average (under 1%), and by 0.17 eV at most.", "Energies are electronic ones, extrapolated to no smearing, with no zero-point, thermal or entropy terms and no spin–orbit coupling. They hold for this slab and coverage, and the slab's size wasn't varied for this case."], "reacting_bonds": {"site_and_mechanism": "with the molecule's Al brought to an O atom bonded to two Ti, and its C to a Ti atom bonded to five O, across the bond between those", "bonds_to_form": ["Al145–O139", "C150–Ti133"], "bonds_to_break": ["Al145–C150"], "bonds_free_to_break_or_stay": ["O139–Ti133"]}, "outcome": "One saddle was found on the path.", "values": [{"quantity": "barrier", "definition": "The energy of the saddle less that of the path's start.", "eV": {"r²SCAN+rVV10": 0.36, "HSE06-D3(BJ)": 0.28, "rev-vdW-DF2": 0.34, "RPBE": 0.41}, "agreement": "The slab's 3 methods with dispersion span 0.08 eV, or 22% of r²SCAN+rVV10's value.", "zero_point_term_to_add_eV": {"r²SCAN+rVV10": -0.03}}, {"quantity": "saddle's energy from the gas", "definition": "The energy of the saddle less that of the reactants apart. It's negative where the saddle lies below the gas's level.", "eV": {"r²SCAN+rVV10": -1.31, "HSE06-D3(BJ)": -1.49, "rev-vdW-DF2": -1.08, "RPBE": 0.02}, "agreement": "The slab's 3 methods with dispersion agree on the sign, and span 0.41 eV, or 31% of r²SCAN+rVV10's value.", "zero_point_term_to_add_eV": {"r²SCAN+rVV10": 0.03}}, {"quantity": "reverse barrier", "definition": "The energy of the saddle less that of the path's end.", "eV": {"r²SCAN+rVV10": 0.56, "HSE06-D3(BJ)": 0.44, "rev-vdW-DF2": 0.49, "RPBE": 0.4}, "agreement": "The slab's 3 methods with dispersion span 0.12 eV, or 21% of r²SCAN+rVV10's value.", "zero_point_term_to_add_eV": {"r²SCAN+rVV10": -0.01}}, {"quantity": "adsorption energy", "definition": "The energy of the path's start less that of the reactants apart. It's negative where the gas binds, before it reacts. Only places near the reacting sites were searched.", "eV": {"r²SCAN+rVV10": -1.67, "HSE06-D3(BJ)": -1.78, "rev-vdW-DF2": -1.42, "RPBE": -0.39}, "agreement": "The slab's 3 methods with dispersion agree on the sign, and span 0.36 eV, or 22% of r²SCAN+rVV10's value. RPBE, without dispersion, has the same sign as r²SCAN+rVV10.", "zero_point_term_to_add_eV": {"r²SCAN+rVV10": 0.06}}, {"quantity": "reaction energy", "definition": "The energy of the path's end less that of the reactants apart. It's negative where the step releases energy. The product is the minimum in which this path ends, and may not be the lowest.", "eV": {"r²SCAN+rVV10": -1.87, "HSE06-D3(BJ)": -1.94, "rev-vdW-DF2": -1.57, "RPBE": -0.38}, "agreement": "The slab's 3 methods with dispersion agree on the sign, and span 0.37 eV, or 20% of r²SCAN+rVV10's value. RPBE, without dispersion, has the same sign as r²SCAN+rVV10.", "zero_point_term_to_add_eV": {"r²SCAN+rVV10": 0.03}}, {"quantity": "reaction energy to the lowest product found", "definition": "The same equation's energy, to the lowest product of a separate search over sites and conformers, which a learned potential proposed and DFT relaxed. No path to that product was calculated. This case's series take this value. Its route or site, before it relaxed: with the molecule's Al brought to an O atom bonded to two Ti, and its C to a Ti atom bonded to five O. In it Ti135 is bonded to O141, O131, O129, C146, O122 and O111; O139 is bonded to Al145, Ti133 and Ti115; Al145 is bonded to O139, O142, C150 and C154; C146 is bonded to H147, H149, H148 and Ti135. It's the lower of the two in r²SCAN+rVV10, but in RPBE the product of the plain reaction energy lies lower.", "eV": {"r²SCAN+rVV10": -2.02, "HSE06-D3(BJ)": -2.07, "rev-vdW-DF2": -1.64, "RPBE": -0.34}, "agreement": "The slab's 3 methods with dispersion agree on the sign, and span 0.43 eV, or 21% of r²SCAN+rVV10's value. RPBE, without dispersion, has the same sign as r²SCAN+rVV10."}], "rate_constants": {"about": "log₁₀ of rates in s⁻¹ over one saddle at one site, by harmonic transition-state theory. Each takes its method's energies, and r²SCAN+rVV10's quantum vibrations of the atoms that the zero-point terms cover, with those under 50 cm⁻¹ raised to that. The spread is that of the methods with dispersion. It isn't the whole error, since tunnelling, other paths, anharmonic motion and the other atoms' entropy are left out. None is given where a barrier is too low for the theory, or from a molecule that the method binds by under 3kT. They haven't been checked against measurements, and aren't rates of growth or etching.", "tables": [{"of": "From the path's start over the saddle. The molecule can desorb instead, so this doesn't rank gases by how readily they react.", "rates": [{"celsius": 100, "log10_per_second": {"r²SCAN+rVV10": 8.7, "HSE06-D3(BJ)": 9.7, "rev-vdW-DF2": 8.9, "RPBE": 8.1}, "spread_in_decades": 1.0}, {"celsius": 200, "log10_per_second": {"r²SCAN+rVV10": 9.7, "HSE06-D3(BJ)": 10.5, "rev-vdW-DF2": 9.9, "RPBE": 9.2}, "spread_in_decades": 0.8}, {"celsius": 300, "log10_per_second": {"r²SCAN+rVV10": 10.3, "HSE06-D3(BJ)": 11.0, "rev-vdW-DF2": 10.5, "RPBE": 9.9}, "spread_in_decades": 0.7}, {"celsius": 400, "log10_per_second": {"r²SCAN+rVV10": 10.8, "HSE06-D3(BJ)": 11.4, "rev-vdW-DF2": 10.9, "RPBE": 10.5}, "spread_in_decades": 0.6}]}, {"of": "Backwards from the path's end over the saddle.", "rates": [{"celsius": 100, "log10_per_second": {"r²SCAN+rVV10": 5.2, "HSE06-D3(BJ)": 6.9, "rev-vdW-DF2": 6.2, "RPBE": 7.5}, "spread_in_decades": 1.7}, {"celsius": 200, "log10_per_second": {"r²SCAN+rVV10": 6.8, "HSE06-D3(BJ)": 8.1, "rev-vdW-DF2": 7.6, "RPBE": 8.6}, "spread_in_decades": 1.3}, {"celsius": 300, "log10_per_second": {"r²SCAN+rVV10": 7.9, "HSE06-D3(BJ)": 9.0, "rev-vdW-DF2": 8.5, "RPBE": 9.4}, "spread_in_decades": 1.1}, {"celsius": 400, "log10_per_second": {"r²SCAN+rVV10": 8.6, "HSE06-D3(BJ)": 9.5, "rev-vdW-DF2": 9.2, "RPBE": 9.9}, "spread_in_decades": 0.9}]}]}, "notes": ["HSE06-D3(BJ)'s exact exchange is on VASP's coarser grid (PRECFOCK = Fast). "], "states": {"about": "All of these are r²SCAN+rVV10's, unless a key names another method. An atom's number is its place in the cell, and a bonded neighbour is any atom within about 1.3 times the sum of the covalent radii, which at a saddle can be a mere contact. Energies count from the surface before the step, with any arriving gas far away. An imaginary wavenumber is from DFT's curvature along a direction that the optimiser's model gave, so its size is roughly a lower limit. A slab's gap and edges are those of the whole thin slab at its k-points, surface states and underside included, so they aren't the material's own. Where a molecule has no bound empty level, its LUMO is a state of its box. The dipole is the whole cell's, and is positive where its positive end is on top. Bader's charges are from VASP's smooth valence density, in basins that critic2 found, and in tests lay up to 0.23 e from those of our DFT code (about 6% of Si's, and 10% of H's). ", "in_order": [{"state": "the surface before the step", "is": "a minimum", "lengths_Å": {"O139–Ti133": 1.82}, "bonded_neighbours_Å": {"Ti133": "O109 1.77, O139 1.82, O128 1.97, O127 1.97, O123 2.03", "O139": "Ti133 1.82, Ti115 1.83"}, "bader_charges_e": {"Ti133": 2.27, "O139": -1.03}, "gap_eV": {"r²SCAN+rVV10": 2.89, "HSE06-D3(BJ)": 4.04}, "band_edges_from_the_vacuum_eV": {"r²SCAN+rVV10": {"highest_filled": -7.85, "lowest_empty": -4.97}, "HSE06-D3(BJ)": {"highest_filled": -8.58, "lowest_empty": -4.54}}, "dipole_e_Å": 0.0}, {"state": "the arriving gas", "is": "a molecule of AlC₃H₉", "lengths_Å": {"Al145–C150": 1.95}, "bonded_neighbours_Å": {"Al145": "C150 1.95, C146 1.95, C154 1.95", "C150": "H151 1.09, H152 1.10, H153 1.10, Al145 1.95"}, "bader_charges_e": {"Al145": 2.25, "C150": -0.66}, "homo_lumo_gap_eV": {"r²SCAN+rVV10": 5.73, "HSE06-D3(BJ)": 6.39}}, {"state": "the path's start", "is": "a minimum", "energy_eV": -1.67, "lengths_Å": {"Al145–O139": 1.82, "C150–Ti133": 2.36, "Al145–C150": 2.12, "O139–Ti133": 1.96}, "bonded_neighbours_Å": {"Ti133": "O109 1.91, O127 1.96, O128 1.96, O139 1.96, O123 1.97, C150 2.36", "O139": "Al145 1.82, Ti115 1.87, Ti133 1.96", "Al145": "O139 1.82, C154 1.95, C146 1.95, C150 2.12", "C150": "H151 1.10, H153 1.10, H152 1.10, Al145 2.12, Ti133 2.36"}, "bader_charges_e": {"Ti133": 2.29, "O139": -1.31, "Al145": 2.33, "C150": -0.7, "sum over the atoms from the gas": 0.23}, "gap_eV": {"r²SCAN+rVV10": 1.19, "HSE06-D3(BJ)": 2.16}, "dipole_e_Å": -0.11}, {"state": "the saddle", "is": "a saddle", "energy_eV": -1.31, "lengths_Å": {"Al145–O139": 1.75, "C150–Ti133": 2.13, "Al145–C150": 2.87, "O139–Ti133": 2.01}, "angles_deg": {"C150–Al145–O139": 66, "Ti133–O139–Al145": 130, "Al145–C150–Ti133": 84, "O139–Ti133–C150": 80}, "bonded_neighbours_Å": {"Ti133": "O123 1.95, O127 1.96, O128 1.96, O139 2.01, O109 2.05, C150 2.13", "O139": "Al145 1.75, Ti115 1.90, Ti133 2.01", "Al145": "O139 1.75, C154 1.94, C146 1.94", "C150": "H152 1.10, H153 1.10, H151 1.10, Ti133 2.13"}, "bader_charges_e": {"Ti133": 2.27, "O139": -1.38, "Al145": 2.31, "C150": -0.4, "sum over the atoms from the gas": 0.42}, "gap_eV": {"r²SCAN+rVV10": 1.9, "HSE06-D3(BJ)": 2.95}, "dipole_e_Å": 0.2}, {"state": "the path's end", "is": "a minimum", "energy_eV": -1.87, "lengths_Å": {"Al145–O139": 1.83, "C150–Ti133": 2.08, "Al145–C150": 3.94, "O139–Ti133": 1.98}, "bonded_neighbours_Å": {"Ti133": "O127 1.97, O128 1.97, O139 1.98, O123 2.00, O109 2.17, C150 2.08", "O139": "Al145 1.83, Ti115 1.94, Ti133 1.98", "Al145": "O139 1.83, O129 1.91, C154 1.96, C146 1.96", "C150": "H151 1.09, H153 1.09, H152 1.10, Ti133 2.08"}, "bader_charges_e": {"Ti133": 2.25, "O139": -1.35, "Al145": 2.36, "C150": -0.41, "sum over the atoms from the gas": 0.53}, "gap_eV": {"r²SCAN+rVV10": 1.78, "HSE06-D3(BJ)": 2.85}, "dipole_e_Å": 0.03, "other_bonds_since_the_reactants": "O129–Al145 formed, and O109–Ti133 lengthened by over a fifth"}]}, "structures": {"about": "Positions in Å of the reacting groups and the atoms that hold them, with the vacuum along +z. The slab is periodic in its plane, so two bonded atoms may be printed a cell apart. The minima and saddles are r²SCAN+rVV10's.", "the path's start": "O109 1.89 2.02 16.53; Ti115 1.89 3.83 17.35; O123 1.89 -0.86 17.35; O127 -0.03 0.54 18.15; O128 3.80 0.54 18.15; O129 1.89 5.68 18.15; Ti133 1.89 0.95 18.12; O139 1.89 2.76 18.88; Al145 1.90 2.38 20.65; C146 3.59 2.91 21.48; H147 3.66 2.50 22.50; H148 3.66 4.00 21.59; H149 4.48 2.58 20.93; C150 1.90 0.28 20.38; H151 2.80 0.14 20.98; H152 1.87 -0.63 19.76; H153 1.01 0.15 21.02; C154 0.22 2.91 21.50; H155 0.14 2.47 22.50; H156 0.18 4.00 21.64; H157 -0.67 2.62 20.94", "the saddle": "O109 1.89 2.07 16.51; Ti115 1.89 3.83 17.25; O123 1.89 -0.88 17.43; O127 -0.04 0.54 18.14; O128 3.81 0.54 18.13; O129 1.88 5.66 18.23; Ti133 1.89 0.91 18.19; O139 1.88 2.81 18.86; Al145 1.89 3.42 20.49; C146 3.61 3.99 21.18; H147 3.72 3.78 22.24; H148 3.70 5.09 21.09; H149 4.46 3.55 20.65; C150 1.90 0.55 20.30; H151 2.80 0.98 20.77; H152 1.95 -0.53 20.45; H153 0.99 0.92 20.78; C154 0.17 3.82 21.28; H155 0.10 3.45 22.31; H156 0.03 4.91 21.36; H157 -0.67 3.41 20.72", "the path's end": "O109 1.89 2.07 16.47; Ti115 1.89 3.77 17.15; O123 1.89 -0.82 17.48; O127 -0.04 0.58 18.18; O128 3.81 0.58 18.17; O129 1.89 5.58 18.40; Ti133 1.89 0.99 18.35; O139 1.88 2.89 18.88; Al145 1.89 4.41 19.91; C146 3.63 4.77 20.76; H147 3.56 4.45 21.81; H148 3.89 5.83 20.82; H149 4.48 4.22 20.34; C150 1.91 0.49 20.37; H151 2.81 0.91 20.83; H152 1.91 -0.60 20.46; H153 1.01 0.90 20.85; C154 0.18 4.78 20.78; H155 0.21 4.34 21.79; H156 0.00 5.85 20.95; H157 -0.71 4.35 20.31"}, "run_times": ["search for the step's paths with the learned potential PET-MAD and D3(BJ) (157 atoms): 15,385 s on 16 vCPUs (AMD EPYC).", "first guesses at the step's saddles with the learned potential PET-MAD and D3(BJ) (157 atoms): 710 s on 16 vCPUs (AMD EPYC).", "searches for saddles and their ends with a learned potential, and not DFT, 3 runs (157 atoms): 28 to 238 s each on one shared H100.", "turning groups about their bonds, with no energies: 2 s on 4 vCPUs (AMD EPYC).", "relaxations with a learned potential, and not DFT, 2 runs (157 atoms): 35 to 70 s each on one shared H100.", "checks of the proposed structures with the learned potential PET-MAD and D3(BJ), 2 runs (157 atoms): 29 to 1,778 s each on 8 vCPUs (Intel Xeon).", "r²SCAN+rVV10 relaxation in VASP, with the learned potential PET-MAD choosing the steps, 9 runs (144 to 157 atoms): 773 to 6,671 s each on 32 vCPUs (AMD EPYC, Intel Xeon).", "r²SCAN+rVV10 single point in VASP, after a rough start in RPBE, 12 runs (144 to 157 atoms): 353 to 783 s each on 32 vCPUs (AMD EPYC, Intel Xeon).", "r²SCAN+rVV10 relaxation of a molecule in VASP, with the learned potential PET-MAD choosing the steps (13 atoms): 1,055 s on 8 vCPUs (AMD EPYC).", "r²SCAN+rVV10 single point of a molecule in VASP, after a rough start in RPBE (13 atoms): 161 s on 8 vCPUs (AMD EPYC).", "r²SCAN+rVV10 search for saddles and their ends in VASP, with the learned potential PET-MAD choosing the steps (157 atoms): 31,729 s on 32 vCPUs (AMD EPYC).", "search for the lowest product with the learned potential PET-MAD and D3(BJ) (157 atoms): 702 s on 16 vCPUs (AMD EPYC).", "rev-vdW-DF2 single point in VASP, after a rough start in RPBE, 5 runs (144 to 157 atoms): 540 to 696 s each on 16 vCPUs (AMD EPYC, Intel Xeon).", "RPBE single point in VASP, after a rough start in RPBE, 5 runs (144 to 157 atoms): 450 to 635 s each on 16 vCPUs (AMD EPYC, Intel Xeon).", "HSE06-D3(BJ) single point in VASP, after a rough start in RPBE, 5 runs (144 to 157 atoms): 1,144 to 3,056 s each on 32 vCPUs (AMD EPYC, Intel Xeon).", "rev-vdW-DF2 single point of a molecule in VASP, after a rough start in RPBE (13 atoms): 67 s on 8 vCPUs (AMD EPYC).", "RPBE single point of a molecule in VASP, after a rough start in RPBE (13 atoms): 40 s on 8 vCPUs (AMD EPYC).", "HSE06-D3(BJ) single point of a molecule in VASP, after a rough start in RPBE (13 atoms): 89 s on 8 vCPUs (AMD EPYC).", "r²SCAN+rVV10 force constants by finite differences in VASP, 4 runs (144 to 157 atoms): 7,213 to 20,579 s each on 32 vCPUs (AMD EPYC, Intel Xeon).", "r²SCAN+rVV10 force constants by finite differences in VASP (13 atoms): 3,906 s on 8 vCPUs (AMD EPYC)."]}